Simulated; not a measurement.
{"formula": "Li3NiCoMnO6", "space_group": "C2", "property": "a first look at the phonon spectrum and its stability", "method": {"name": "harmonic phonons in a learned potential, starting from the crystal as relaxed in r²SCAN+U (U = 2.4 eV on Ni, 2.3 eV on Co and 1.7 eV on Mn)", "program": "the learned potential PET-OMat", "settings": {"potential": "PET-OMat"}, "run_in": "PET-OMat", "by_quantity": ["standard entropy: PET-OMat, harmonic, on a structure that the potential relaxed and DFT didn't, at 298 K", "heat capacity: PET-OMat, harmonic, at constant volume, on a structure that the potential relaxed and DFT didn't, at 298 K", "highest phonon at Γ without LO–TO splitting: PET-OMat, harmonic, on a structure that the potential relaxed and DFT didn't"], "in_general": "The potential, and not DFT, relaxes the crystal. Force constants come from moving each atom in a supercell. A potential has no electric fields or spins, so the LO–TO splitting is missing. In PET-MAD, 14 of 217 non-magnetic crystals known at room temperature have imaginary modes, and nine in ten of the stable ones' entropies lie within 8% of measured ones (CRC Handbook; Robie and Hemingway, 1995). The potential gives the forces, and no DFT is run. Our own scripts relax the crystal, and find the force constants and frequencies at the calculated wavevectors. phonopy interpolates, and the scripts sum over its modes.", "caveats": ["The real crystal has Ni, Co and Mn mixed on one site. This is an ordered model of it."]}, "notes": ["Dispersion: every mode's frequency in cm⁻¹ along three lines from Γ, in the reciprocal axes of the conventional cell, up to the wave that doubles the primitive cell. A point with * is interpolated."], "values": {"has_no_imaginary_phonon_by_a_learned_potential": true, "lowest_optical_phonon_at_Γ_(negative_if_imaginary)_by_a_learned_potential_in_cm⁻¹": 175, "highest_phonon_at_Γ_without_the_LO_shift_by_a_learned_potential_in_cm⁻¹": 567, "lowest_phonon_among_the_waves_that_double_the_cell_(negative_if_imaginary)_by_a_learned_potential_in_cm⁻¹": 71, "most_imaginary_phonon_(negative_or_0_if_there_is_none)_by_a_learned_potential_in_cm⁻¹": 0, "top_of_the_phonon_spectrum_by_a_learned_potential_in_cm⁻¹": 628, "mean_phonon_frequency_by_a_learned_potential_in_cm⁻¹": 372, "ratio_of_the_lowest_phonon_gap's_upper_edge_to_its_lower_(1_if_there_is_no_gap)_by_a_learned_potential": 1, "zero-point_energy_by_a_learned_potential_in_meV_per_atom": 69.1, "vibrational_entropy_at_298_K_by_a_learned_potential_in_J/(K·mol_of_atoms)": 15.7, "harmonic_heat_capacity_at_298_K_by_a_learned_potential_in_J/(K·mol_of_atoms)": 18.9}, "structure": {"cell": {"a": 4.962, "b": 8.574, "c": 5.014, "beta": 109.4}, "sites": [["Li", "2a", 0, 0, 0], ["Li", "2a", 0, 0.3328, 0], ["Li", "2a", 0, 0.6704, 0], ["Ni", "2b", 0, 0.167, 0.5], ["Co", "2b", 0, 0.8336, 0.5], ["Mn", "2b", 0, 0.5, 0.5], ["O", "4c", 0.2223, 0.6654, 0.7264], ["O", "4c", 0.247, 0.4911, 0.2774], ["O", "4c", 0.2498, 0.3442, 0.7246]], "relaxed_in": "r²SCAN+U (U = 2.4 eV on Ni, 2.3 eV on Co and 1.7 eV on Mn)", "starting_structure": "a calculated one from the Materials Project"}, "notes_on_the_results": {"notes": ["Harmonic phonons in the learned potential PET-OMat, which learned PBE, from moving each atom in a supercell at least 10 Å across. The potential itself relaxed the crystal, to 8.63 Å³ per atom, and every value here is for that structure, which DFT didn't relax. The potential has no electric fields, so a polar insulator's LO–TO splitting is missing, and the top of its spectrum may be too low. PET-OMat learned the oxides and fluorides of Co and Mn and Ni with a Hubbard U. PET-OMat takes no spins as input, and learned mostly from parallel ones.", "Stability: no mode is imaginary at the wavevectors that were calculated, and the interpolation finds none between them, though it can miss a weak instability to a uniform strain.", "At Γ the optical modes are at 175, 187, 203, 240, 261, 271, 291, 307, 319, 324, 333, 351, 359, 377, 380, 386, 388, 421, 430, 431, 446, 455, 461, 468, 469, 485, 492, 495, 522, 523, 531, 561 and 567 cm⁻¹. The whole spectrum's top is 628 cm⁻¹.", "On the zone's boundary, where a wave doubles the cell, the lowest mode at each point is 71 cm⁻¹ at q = (0, 0, 1/2), 139 cm⁻¹ at q = (1, 0, 0) ≡ (0, 1, 0), 142 cm⁻¹ at q = (1/2, 1/2, 0), 144 cm⁻¹ at q = (1/2, 1/2, 1/2) and 149 cm⁻¹ at q = (1, 0, 1/2) ≡ (0, 1, 1/2). The softest has 34% of its kinetic energy on O, 22% on Ni, 22% on Co and 21% on Mn, and moves the atoms mostly along b. Here q is in the reciprocal axes of the conventional cell. After ≡ comes the shortest equivalent wavevector.", "The spectrum has no gap wider than 6 cm⁻¹.", "The mean frequency is 372 cm⁻¹. By element it is 316 for Li, 230 for Ni, 317 for Co, 327 for Mn and 440 for O. At 298 K the root-mean-square displacement along one axis, averaged over all directions, is 0.126 Å for Li, 0.066 Å for Ni, 0.056 Å for Co, 0.057 Å for Mn and 0.071 Å for O.", "The zero-point energy is 69.1 meV per atom, and the vibrational free energy, with it, is 50 meV per atom at 298 K, −25 at 600 K and −179 at 1000 K. At 298 K the entropy is 15.7 and the heat capacity at constant volume 18.9 J/(K·mol of atoms), which is 76% of 3R. These leave out anharmonicity, thermal expansion and any part of the electrons or spins.", "Along (ζ, 0, 0), ζ = 0: 0 (×3), 175, 187, 203, 240, 261, 271, 291, 307, 319, 324, 333, 351, 359, 377, 380, 386, 388, 421, 430, 431, 446, 455, 461, 468, 469, 485, 492, 495, 522, 523, 531, 561, 567; ζ = 1/2*: 131, 145, 186, 193, 206, 219, 229, 238, 244, 251, 281, 302, 313, 335, 346, 358, 366, 384, 390, 397, 412, 430, 440, 442, 454, 462, 469, 486, 494, 500, 504, 528, 545, 576, 585, 610; ζ = 1: 139, 142, 170, 179, 200, 208, 216, 230, 249, 265, 272, 297, 318, 327, 334, 355, 366, 366, 391, 398, 417, 433, 440, 452, 452, 457, 457, 479, 497, 500, 512, 540, 553, 563, 590, 628.", "Along (0, ζ, 0), ζ = 0: as above; ζ = 1/2*: 63, 97, 151, 176, 196, 218, 236, 238, 253, 275, 297, 299, 316, 323, 344, 354, 370, 371, 387, 403, 412, 435, 438, 454, 456, 460, 466, 473, 489, 490, 522, 539, 539, 547, 557, 596; ζ = 1: 139, 142, 170, 179, 200, 208, 216, 230, 249, 265, 272, 297, 318, 327, 334, 355, 366, 366, 391, 398, 417, 433, 440, 452, 452, 457, 457, 479, 497, 500, 512, 540, 553, 563, 590, 628.", "Along (0, 0, ζ), ζ = 0: as above; ζ = 1/4*: 47, 50, 115, 177, 190, 196, 243, 264, 273, 296, 305, 313, 326, 340, 354, 373, 380, 382, 386, 391, 427, 429, 435, 447, 456, 458, 470, 474, 487, 491, 502, 510, 520, 531, 547, 614; ζ = 1/2: 71, 75, 158, 174, 189, 195, 254, 257, 270, 294, 300, 325, 326, 351, 354, 357, 380, 388, 394, 402, 426, 426, 432, 445, 453, 463, 467, 474, 484, 493, 505, 520, 528, 528, 574, 625."]}, "run_times": {"this_calculation": ["The learned potential PET-OMat, relaxation, and finite-displacement phonons in a supercell (96 atoms, 72 displacements): 24 s on 4 vCPUs (AMD EPYC).", "phonopy, phonon spectrum and thermal properties from given force constants (12 atoms): 2 s on 4 vCPUs (AMD EPYC).", "phonopy, phonon dispersion from given force constants (12 atoms): 2 s on 4 vCPUs (AMD EPYC).", "Together these used 1.9 vCPU-minutes."]}}